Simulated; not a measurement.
{"formula": "CaZn3F8", "space_group": "Cm", "property": "surface energy and band edges", "of": {"face": "(0 0 1)", "terminations": ["F, with Zn at 0.38 Å beneath it as cut", "F, with F at 0.25 Å and Zn at 0.73 Å beneath it as cut"]}, "method": {"name": "r²SCAN on a slab", "program": "dft"}, "notes": ["The cut breaks 12.4 Zn–F (2.01 to 2.12 Å) bonds per nm², for the two new faces together.", "The slab's two sides differ, so its energy and stress are their means, and any pair of numbers is in the order of the terminations.", "The slab is bare and stoichiometric. A learned potential (PET-OMat) chose its cut.", "The remaining notes are on the crystal's structure and ground state.", "The gap of a halide in r²SCAN is typically 25 to 35% too narrow, by our tests."], "caution": "Some of these results are doubtful; see the notes after them.", "structure": {"cell": {"a": 12.441, "b": 3.9, "c": 6.498, "beta": 95.26}, "sites": [["Ca", "2a", 0, 0, 0], ["Zn", "2a", 0.1715, 0, 0.5673], ["Zn", "2a", 0.282, 0, 0.1366], ["Zn", "2a", 0.4728, 0, 0.5203], ["F", "2a", 0.1365, 0, 0.2487], ["F", "2a", 0.1794, 0, 0.8729], ["F", "2a", 0.3141, 0, 0.462], ["F", "2a", 0.4589, 0, 0.2098], ["F", "2a", 0.4603, 0, 0.8263], ["F", "2a", 0.6403, 0, 0.5563], ["F", "2a", 0.819, 0, 0.0864], ["F", "2a", 0.9989, 0, 0.5697]], "relaxed_in": "r²SCAN", "starting_structure": "a calculated one from the Alexandria database", "slab": {"atoms": 36, "thickness_A": 19.4, "surface_cell": {"a": 3.9, "b": 6.52, "gamma": 72.6}}}, "values": {"mean_surface_energy_J_per_m2": null, "ionisation_energy_eV": null, "electron_affinity_eV": null}, "ground_state": {"method": "r²SCAN", "program": "dft", "energy_above_hull_meV_per_atom": 58, "magnetic_order": "none"}, "notes_on_the_results": {"notes": ["As cut, the slab has an electric field inside, from a polar cut or from charge that passes between its sides, and it wasn't relaxed. Another termination of this face needn't have one. Such a field tilts a slab's levels, and makes its energy depend on its thickness. So its figures are unreliable, and none is given as a value."], "on_the_method": {"known_error": "None applies, since it gives no value."}}, "run_times": {"this_property": ["The learned potential PET-OMat, first guess at the structure, which DFT may not use (12 atoms): 9 s on 4 vCPUs (Intel Xeon).", "The learned potential PET-OMat, screening and relaxations of candidate slabs, 5 runs (at most 128 atoms): from 84 s (1 face) to 7.2 min (13 faces) on 16 vCPUs (AMD EPYC), summing to 16 min.", "r²SCAN relaxation in a fixed cell, 2 runs (6 k-points, cell with vacuum): 62 s (108 atoms, 6 steps) and 84 s (72 atoms, 13 steps) on 16 vCPUs (Intel Xeon).", "r²SCAN single point, 20 runs: from 10 s (24 atoms, 48 k-points) to 6.4 min (72 atoms, 63 k-points, cell with vacuum) on 16 vCPUs (Intel Xeon), summing to 35 min.", "r²SCAN single point, 6 runs: from 16 s (12 atoms, 96 k-points) to 47 s (72 atoms, 2 k-points, cell with vacuum) on 4 vCPUs (Intel Xeon), summing to 2.6 min.", "r²SCAN single point with band energies (108 atoms, 8 k-points, bands at 17 k-points, cell with vacuum): 3.0 min on 16 vCPUs (Intel Xeon).", "r²SCAN single point with band energies, 2 runs (12 atoms, bands at 1 k-point): 9 s (36 k-points) and 11 s (48 k-points) on 4 vCPUs (Intel Xeon).", "HSE06 single point with band energies (12 atoms, 36 k-points, bands at 3 k-points): 18 s on 16 vCPUs (Intel Xeon).", "HSE06 single point (72 atoms, 2 k-points, cell with vacuum): 52 s on 16 vCPUs (Intel Xeon).", "Together these used 15 vCPU-hours.", "These runs were for 7 cuts of its faces together."]}}